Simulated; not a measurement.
{"formula": "CdSnP2", "space_group": "I-42d", "property": "band gap's change with temperature", "method": {"name": "the non-adiabatic theory of Allen, Heine and Cardona, with r²SCAN's electrons and harmonic phonons from displaced atoms in a supercell, and a learned potential's thermal expansion", "program": "VASP 6.6.1, with our DFT code for the Born charges, the electronic permittivity and the expansion's effect on the gap; UPET 0.3.1 for the learned potentials; phonopy 4.13.0 to test the phonons; and our own scripts for the force constants, the longest polar waves, Fröhlich's estimate and the expansion", "known_error": "In our tests on tetrahedral group IV, III–V and II–VI semiconductors, 12 slopes near 300 K were typically 12% off measurement, mostly too gentle, and 15 zero-point shifts 40% off (most against the values in Miglio et al., arXiv:2011.12765), mostly too large in size, but other crystals may err far more: in LiH the method missed nearly all of the gap's measured fall from 0 to 300 K."}, "notes": ["Each shift, and each change of the cell, is from the static crystal, whose atoms are at rest. A band edge's shift is positive upward in energy. The edges' wave vectors are the ground state's, and a real or warm crystal may order its valleys otherwise. Excitons, spin–orbit coupling and the phonons' anharmonicity are left out.", "The thermal expansion is by the quasi-harmonic approximation to first order, in the learned potential PET-OMAD, on a structure that the potential relaxed and DFT didn't. Its strains are put on the cell that is given, and DFT gives their effect on the gap.", "Such potentials' expansions are typically 10 to 20% off measurement, and sometimes far more, and they often err on which axis expands more.", "The phonons were calculated in one supercell, of 64 atoms and with one wave vector for its electrons, and interpolated to a mesh of 16×16×16, with a correction for longer polar waves.", "The interpolation has the atoms' dipoles but not their quadrupoles, which overstates the piezoelectric coupling to sound, and can steepen the gap's fall by a few hundredths of a meV/K.", "The vibrations are calculated without rVV10, in the cell that was relaxed with it.", "The real gap of some compounds of divalent Sn widens with warming. If this is such a crystal, even the slope's sign may be wrong. After our tests, and with our DFT code, this method gave PbTe +0.03 meV/K in all and −0.08 at a fixed lattice, against a measured +0.3 to +0.5 (quoted in arXiv:1809.02643).", "Fröhlich's binding, αħω, is what the field of the polar phonons alone would give a carrier at its band edge, and is only for comparison. Its mass is the square of the mean of √m over directions and over the edge's bands, a polar phonon's energy from the edge.", "The gap at 300 K is the ground state's gap without spin–orbit coupling plus the shift, so it has that gap's error."], "caution": "The crystal's structure or ground state is in some doubt; see the notes after the results.", "structure": {"cell": {"a": 5.911, "c": 11.551}, "sites": [["Cd", "4a", 0, 0, 0], ["Sn", "4b", 0, 0, 0.5], ["P", "8d", 0.2571, 0.25, 0.125]], "relaxed_in": "r²SCAN+rVV10", "starting_structure": "a calculated one from the Materials Project"}, "values": {"slope_at_300_K_meV_per_K": -0.3, "zero_point_shift_meV": -62, "shift_at_300_K_meV": -120, "change_from_0_to_300_K_meV": -58, "band_gap_at_300_K_in_r²SCAN+rVV10_eV": 0.69, "by_vibrations_at_a_fixed_lattice": {"slope_at_300_K_meV_per_K": -0.21, "zero_point_shift_meV": -38, "shift_at_300_K_meV": -81}, "by_thermal_expansion": {"slope_at_300_K_meV_per_K": -0.09, "zero_point_shift_meV": -25, "shift_at_300_K_meV": -39}, "valence_edge_at_a_fixed_lattice": {"at": "Γ", "slope_at_300_K_meV_per_K": 0.08, "zero_point_shift_meV": 17, "shift_at_300_K_meV": 32}, "conduction_edge_at_a_fixed_lattice": {"at": "Γ", "slope_at_300_K_meV_per_K": -0.13, "zero_point_shift_meV": -21, "shift_at_300_K_meV": -49}, "frohlich_coupling": {"hole": 0.2, "electron": 0.099}, "frohlich_binding_meV": {"hole": 8, "electron": 4}, "frohlich_mass_m_e": {"hole": 0.3, "electron": 0.076}, "mean_electronic_permittivity": 10.6, "mean_static_permittivity": 13.3, "mean_polar_phonon_meV": 39, "mean_phonon_meV": 25, "rms_displacement_along_one_axis_pm": {"P": {"0 K": 5.0, "300 K": 9.7}, "Cd": {"0 K": 4.5, "300 K": 11.8}, "Sn": {"0 K": 3.8, "300 K": 9.4}}, "volume_change_in_a_learned_potential_percent": {"0 K": 0.48, "300 K": 0.76}, "axes_change_at_300_K_in_a_learned_potential_percent": {"a": 0.29, "c": 0.18}}, "measured": ["The measured band gap is 1.17 eV, at an unstated temperature, taken here to be of the form with space group I-42d (quoted by Nakatsuka et al., ACS Applied Energy Materials, 2018).", "A measured gap includes the effects of vibrations and of spin–orbit coupling, which usually narrow it, and an optical one is lower again by the exciton's binding. Where the gap is indirect, a value that isn't said to be direct or indirect may be the lowest direct gap.", "Measured: band gap 1.17 eV.", "Measured: band gap 1.17 eV (chalcopyrite).", "Measured: electronic permittivity 10 (chalcopyrite).", "Measured: static permittivity 11.8 (chalcopyrite, 300 K, unpolarized, infrared).", "Measured: static permittivity 11.8 (chalcopyrite)."], "ground_state": {"method": "r²SCAN+rVV10", "program": "our DFT code", "energy_above_hull_meV_per_atom": 0, "band_gap_eV": 0.81, "band_gap_with_spin_orbit_eV": 0.81, "magnetic_order": "none"}, "notes_on_the_results": {"notes": ["A second learned potential, PET-MAD, gives its own expansion, likewise of a structure that it relaxed, which moves the gap by −17 meV at 0 K and −20 meV at 300 K, with a slope of −0.040 meV/K.", "Halving that mesh moves the shifts at 0 and 300 K by 5 and 2 meV, and the slope by 0.01 meV/K.", "In VASP's runs for the vibrations, the gap between the wave vectors of the ground state's edges is 0.83 eV before any shift.", "The remaining notes are on the crystal's structure and ground state.", "At its size, the gap in r²SCAN+rVV10 is typically 20 to 40% too narrow, by our tests, and can be under half the real one."]}, "run_times": {"this_property": ["Our DFT code, r²SCAN single point (8 atoms, 147 k-points): 7 s on 4 vCPUs (Intel Xeon).", "Our DFT code, r²SCAN DFPT permittivity and Born charges with their ground state, 2 runs (8 atoms): 2.6 min (147 k-points, 256-point k-mesh for the field's response in a reduced basis) and 11 min (432 k-points, 1,512-point k-mesh for the field's response in a reduced basis) on 16 vCPUs (Intel Xeon).", "The learned potential PET-OMAD, relaxation, and quasi-harmonic phonons in supercells (8-atom unit cell): 91 s on 4 vCPUs (AMD EPYC).", "Our DFT code, r²SCAN+rVV10 single point, 7 runs (8 atoms, 200 k-points): 15 to 22 s each on 4 vCPUs (Intel Xeon), summing to 2.0 min.", "Our DFT code, r²SCAN+rVV10 single point with band energies, 7 runs (8 atoms, 147 k-points, bands at 37 k-points): 22 to 31 s each on 4 vCPUs (Intel Xeon), summing to 3.1 min.", "The learned potential PET-MAD, relaxation, and quasi-harmonic phonons in supercells (8-atom unit cell): 2.2 min on 4 vCPUs (AMD EPYC)."]}}